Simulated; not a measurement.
{"formula": "C12H11NO3S2", "space_group": "P2_1", "property": "electric field gradients and quadrupole couplings", "method": {"name": "r²SCAN+rVV10", "program": "dft", "known_error": "In our tests on 74 crystals, 83 quadrupole couplings of various elements lay typically 10% from the measured ones, and within 25% four times in five, though small ones can be far off."}, "notes": ["The gradients are for atoms at rest. Vzz is the tensor's principal value of largest size. A coupling is the size of eQVzz/h, for the isotope's tabulated quadrupole moment Q (Stone, IAEA, INDC(NDS)-0833, 2021). A site's number counts its element's sites in the structure's order.", "Our tests had no ²H, and no ¹⁴N in a molecule. Where water or a CH₃, NH₃ or NH₄ group turns, a measured coupling is an average, and can be far smaller.", "The remaining notes are on the crystal's structure and ground state.", "In a crystal of molecules, the gap in r²SCAN+rVV10 was typically 35 to 45% narrower than by G₀W₀ in our tests."], "caution": "Some of these results are doubtful; see the notes after them.", "values": {"sites": {"C1": {"Vzz_1e21_V_per_m2": 2.42, "asymmetry": 0.27}, "C2": {"Vzz_1e21_V_per_m2": -2.11, "asymmetry": 0.78}, "C3": {"Vzz_1e21_V_per_m2": 1.38, "asymmetry": 0.34}, "C4": {"Vzz_1e21_V_per_m2": 4.05, "asymmetry": 0.9}, "C5": {"Vzz_1e21_V_per_m2": 2.73, "asymmetry": 0.07}, "C6": {"Vzz_1e21_V_per_m2": -2.84, "asymmetry": 0.39}, "C7": {"Vzz_1e21_V_per_m2": -2.0, "asymmetry": 0.81}, "C8": {"Vzz_1e21_V_per_m2": 2.61, "asymmetry": 0.22}, "C9": {"Vzz_1e21_V_per_m2": 2.98, "asymmetry": 0.23}, "C10": {"Vzz_1e21_V_per_m2": 2.63, "asymmetry": 0.17}, "C11": {"Vzz_1e21_V_per_m2": 0.72, "asymmetry": 0.68}, "C12": {"Vzz_1e21_V_per_m2": -1.68, "asymmetry": 0.28}, "H1": {"Vzz_1e21_V_per_m2": 2.86, "asymmetry": 0.07, "isotope": "2H", "quadrupole_coupling_size_MHz": 0.198, "highest_NQR_line_MHz": 0.152}, "H2": {"Vzz_1e21_V_per_m2": 2.78, "asymmetry": 0.04, "isotope": "2H", "quadrupole_coupling_size_MHz": 0.192, "highest_NQR_line_MHz": 0.146}, "H3": {"Vzz_1e21_V_per_m2": 2.8, "asymmetry": 0.04, "isotope": "2H", "quadrupole_coupling_size_MHz": 0.194, "highest_NQR_line_MHz": 0.147}, "H4": {"Vzz_1e21_V_per_m2": 2.88, "asymmetry": 0.07, "isotope": "2H", "quadrupole_coupling_size_MHz": 0.199, "highest_NQR_line_MHz": 0.153}, "H5": {"Vzz_1e21_V_per_m2": 2.65, "asymmetry": 0.04, "isotope": "2H", "quadrupole_coupling_size_MHz": 0.183, "highest_NQR_line_MHz": 0.139}, "H6": {"Vzz_1e21_V_per_m2": 2.9, "asymmetry": 0.09, "isotope": "2H", "quadrupole_coupling_size_MHz": 0.2, "highest_NQR_line_MHz": 0.155}, "H7": {"Vzz_1e21_V_per_m2": 2.9, "asymmetry": 0.07, "isotope": "2H", "quadrupole_coupling_size_MHz": 0.2, "highest_NQR_line_MHz": 0.154}, "H8": {"Vzz_1e21_V_per_m2": 2.78, "asymmetry": 0.03, "isotope": "2H", "quadrupole_coupling_size_MHz": 0.192, "highest_NQR_line_MHz": 0.145}, "H9": {"Vzz_1e21_V_per_m2": 2.76, "asymmetry": 0.03, "isotope": "2H", "quadrupole_coupling_size_MHz": 0.191, "highest_NQR_line_MHz": 0.144}, "H10": {"Vzz_1e21_V_per_m2": 2.81, "asymmetry": 0.04, "isotope": "2H", "quadrupole_coupling_size_MHz": 0.194, "highest_NQR_line_MHz": 0.148}, "H11": {"Vzz_1e21_V_per_m2": 2.89, "asymmetry": 0.07, "isotope": "2H", "quadrupole_coupling_size_MHz": 0.2, "highest_NQR_line_MHz": 0.153}, "O1": {"Vzz_1e21_V_per_m2": 16.5, "asymmetry": 0.53, "isotope": "17O", "quadrupole_coupling_size_MHz": 10.2, "highest_NQR_line_MHz": 2.92}, "O2": {"Vzz_1e21_V_per_m2": -13.0, "asymmetry": 0.24, "isotope": "17O", "quadrupole_coupling_size_MHz": 8.05, "highest_NQR_line_MHz": 2.39}, "O3": {"Vzz_1e21_V_per_m2": 22.5, "asymmetry": 0.75, "isotope": "17O", "quadrupole_coupling_size_MHz": 13.9, "highest_NQR_line_MHz": 3.84}, "N": {"Vzz_1e21_V_per_m2": -11.4, "asymmetry": 0.94, "Vzz_axis": "at 86° to its shortest bond (to C)", "isotope": "14N", "quadrupole_coupling_size_MHz": 5.62, "highest_NQR_line_MHz": 5.53}, "S1": {"Vzz_1e21_V_per_m2": 21.0, "asymmetry": 0.66, "isotope": "33S", "quadrupole_coupling_size_MHz": 35.2, "highest_NQR_line_MHz": 18.8}, "S2": {"Vzz_1e21_V_per_m2": 17.8, "asymmetry": 0.71, "isotope": "33S", "quadrupole_coupling_size_MHz": 29.9, "highest_NQR_line_MHz": 16.2}}}, "structure": {"cell": {"a": 7.045, "b": 12.102, "c": 7.546, "beta": 99.63}, "sites": [["C", "2a", 0.0043, 0, 0.2319], ["C", "2a", 0.0601, 0.247, 0.2337], ["C", "2a", 0.0835, 0.0229, 0.7329], ["C", "2a", 0.1005, 0.584, 0.8628], ["C", "2a", 0.0914, 0.4034, 0.7371], ["C", "2a", 0.1267, 0.5093, 0.3203], ["C", "2a", 0.2565, 0.5775, 0.416], ["C", "2a", 0.2947, 0.5744, 0.9291], ["C", "2a", 0.2881, 0.3904, 0.801], ["C", "2a", 0.3875, 0.4769, 0.8973], ["C", "2a", 0.3889, 0.2848, 0.7716], ["C", "2a", 0.4098, 0.4013, 0.3309], ["H", "2a", 0.0123, 0.337, 0.6614], ["H", "2a", 0.1237, 0.0293, 0.8789], ["H", "2a", 0.1282, 0.0974, 0.6708], ["H", "2a", 0.1567, 0.0105, 0.2816], ["H", "2a", 0.1603, 0.9517, 0.6896], ["H", "2a", 0.2291, 0.6561, 0.4742], ["H", "2a", 0.3705, 0.6422, 1.0029], ["H", "2a", 0.3566, 0.2221, 0.8669], ["H", "2a", 0.3422, 0.253, 0.6361], ["H", "2a", 0.4551, 0.796, 0.2073], ["H", "2a", 0.46, 0.9677, 0.0512], ["O", "2a", -0.0098, 0.1824, 0.0962], ["O", "2a", 0.0701, 0.2318, 0.3912], ["O", "2a", 0.1179, 0.3411, 0.1544], ["N", "2a", 0.2164, 0.4134, 0.277], ["S", "2a", 0.4588, 0.7934, 0.7102], ["S", "2a", 0.4849, 0.5209, 0.4491]], "relaxed_in": "r²SCAN+rVV10", "starting_structure": "a measured one from the Crystallography Open Database"}, "ground_state": {"method": "r²SCAN+rVV10", "program": "dft", "energy_above_hull_meV_per_atom": 282, "magnetic_order": "none"}, "notes_on_the_results": {"notes": ["By Löwdin's projections, N's p orbital along the axis of Vzz holds 1.54 electrons, and the two across it 1.07 each on average. These counts move charge from anions to cations, so they compare only between sites with like neighbours, and to about 0.03 electron. In our tests such counts followed large changes of a gradient, but not always those of about 10%.", "Where the asymmetry is near 1, Vzz's sign and axis say little.", "The remaining notes are on the crystal's structure and ground state.", "Its volume ends 7% smaller than in the measured structure from which it began. The calculation leaves out thermal and zero-point expansion."]}, "run_times": {"this_property": ["r²SCAN+rVV10 single point with electric field gradients (58 atoms, 60 k-points): 42 s on 16 vCPUs (AMD EPYC).", "r²SCAN+rVV10 single point (58 atoms, 60 k-points): 35 s on 16 vCPUs (AMD EPYC).", "Together these used 21 vCPU-minutes."]}}